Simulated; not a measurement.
{"material": "Al0.67Sc0.33N with Ga on 16.7% of the cation sites, stress-free", "series": ["Wurtzites with 8 Ga on cation sites, in a cell of 48 formula units, stress-free: the host changes", "Al0.67Sc0.33N with 8 X on cation sites, in a cell of 48 formula units, stress-free: the element X changes", "Al0.67Sc0.33N with n Ga on cation sites, in a cell of 48 formula units, stress-free: the number n changes"], "method": "Plane-wave PAW DFT in our DFT code, with static nuclei, in a neutral periodic cell of 48 formula units, Al24Sc16Ga8N48. Structures were searched with the learned potential PET-MAD, which also proposed the steps, and relaxed on r²SCAN+rVV10's forces at the k-point (¼, ¼, ¼). Values in r²SCAN, PBEsol and LDA are each relaxed again in that functional, on its own lattice, and HSE06's are single points on the r²SCAN+rVV10 structures. Energies, gaps and charges are taken on four k-points that include Γ, after a search for lower electronic states, which also tries spin in the main method, and in the others if the gap is narrow. A gap is between the last filled and the first empty level there, a defect's included. The smooth cutoff is centred at 570 eV, or 510 eV in HSE06. The cell's size and c/a are free, and it keeps its hexagonal shape. The cations are in one fixed quasi-random arrangement. Coordinations are Hoppe's effective ones, with their weighted bond lengths. The dopants' and vacancies' sites aren't searched again in the reversed state, so it can differ in energy. Uniform reversal is a climbing elastic band on which the columns of atoms along c are held in step. The atoms are otherwise free. A barrier is its top over the starting state. That top wasn't tested for a second unstable direction, so a lower way may lie beside it. The polarisation is half the charge that a reversal moves along c, by Berry phases. Those phases, and the images' and the reversed state's energies, are at (¼, ¼, ¼). The steepest slope is the field along c at which the band's own path would run downhill throughout. Nothing is relaxed in a field, so it only estimates the intrinsic coercive field. Real films switch by nuclei and moving walls, at lower fields. The free path holds no atoms, and its barrier depends on the cell's size. It was searched with PET-MAD, on which its way between the saddles rests. The other methods have only the saddle that is highest in the main one.", "known_errors": ["The checks against measurements give mean differences, for r²SCAN+rVV10 unless another method is named. Our marks were set beforehand. A value's is in brackets, and changes between compositions or stresses have to be within 50% of their size, with 80% going the right way.", "The polarisation, against the remanent one of AlScN, AlBN, AlYN, AlGdN, GaScN and ZnMgO films: 7% off on 15 values (mark 10%); the changes are 37% off; 6 of 6 go the right way. This met our marks.", "The steepest slope of a uniform reversal's energy against its polarisation, in stress-free cells, against alloy films' coercive fields: 4.0 times as large on 9 values (mark 50%). This missed our marks. In clamped AlScN it's 6 times. Films switch by nuclei and moving walls.", "That slope's relative changes, against those of coercive fields: the changes are 39% off; 12 of 14 go the right way. This met our marks.", "Barriers have no measured values. Other dopants weren't checked, nor the effects of vacancies.", "VASP's r²SCAN+rVV10 differs by 1% on 6 barriers (of 228 meV per formula unit on average).", "In undoped crystals, on 24 barriers (of 409 meV per formula unit on average), the differences from the RPA are 3% for r²SCAN+rVV10, 4% for r²SCAN, 8% for PBEsol, 4% for LDA and 2% for HSE06.", "The free path is searched twice, the second time harder, and the lower sound one is kept. ", "Our DFT code warns that the Berry phases' mesh is coarse, but 2×2×4 k-points changed 7 polarisations by 0.2% at most.", "Another quasi-random arrangement of the dopants changed 12 uniform barriers by 4% on average, and 19 meV per formula unit at most."], "starting_state": {"r²SCAN+rVV10": {"a_A": 3.27, "c_A": 5.049, "c_over_a": 1.544, "mean_u": 0.3924, "least_and_most_buckling_of_a_column_A": [0.36, 0.65], "volume_per_cation_site_A3": 23.37, "by_element": {"Al": {"coordination": 4.0, "bond_A": 1.905, "bader_charge_e": 2.49}, "Sc": {"coordination": 4.0, "bond_A": 2.075, "bader_charge_e": 1.88}, "Ga": {"coordination": 4.0, "bond_A": 1.964, "bader_charge_e": 1.64}, "N": {"coordination": 3.8, "bond_A": 1.956, "bader_charge_e": -2.15}}}, "gap_eV": {"r²SCAN+rVV10": 3.7, "HSE06": 4.58}}, "uniform_reversal": {"by the layered hexagonal structure": {"motion": "Each buckled layer flattens, and buckles the other way.", "barrier_meV_per_formula_unit": {"r²SCAN+rVV10": 120.6, "r²SCAN": 131.6, "PBEsol": 89.8, "LDA": 83.5, "HSE06": 121.5}, "polarisation_uC_per_cm2": {"r²SCAN+rVV10": 112.8, "r²SCAN": 113.4, "PBEsol": 111.9, "LDA": 112.6}, "steepest_slope_as_a_field_there_and_back_MV_per_cm": {"r²SCAN+rVV10": [15.4, 15.4], "r²SCAN": [16.4, 16.4], "PBEsol": [11.9, 12.1], "LDA": [11.5, 11.6]}, "reversed_state's_energy_meV_per_formula_unit": {"r²SCAN+rVV10": 2.0, "r²SCAN": 1.9, "PBEsol": 1.9, "LDA": 2.1}, "r²SCAN+rVV10": {"anions'_mean_travel_against_the_cations_A": 1.09, "effective_charge_of_an_anion_over_that_travel_e": -3.02, "images": {"charge_switched_uC_per_cm2": [0.0, 7.4, 17.3, 31.6, 52.5, 83.6, 130.2, 152.6, 177.8, 196.2, 208.9, 218.4, 225.6], "energy_meV_per_formula_unit": [0.0, 6.9, 26.3, 58.1, 94.5, 117.6, 120.0, 115.2, 90.3, 56.2, 27.7, 8.9, 2.0], "largest_force_left_eV_per_A": 0.04}}, "top": {"r²SCAN+rVV10": {"a_A": 3.428, "c_A": 4.371, "c_over_a": 1.275, "mean_u": 0.5151, "least_and_most_buckling_of_a_column_A": [-0.08, -0.05], "volume_per_cation_site_A3": 22.24, "by_element": {"Al": {"coordination": 4.3, "bond_A": 1.966, "bader_charge_e": 2.51}, "Sc": {"coordination": 4.8, "bond_A": 2.112, "bader_charge_e": 1.88}, "Ga": {"coordination": 4.4, "bond_A": 2.007, "bader_charge_e": 1.68}, "N": {"coordination": 4.4, "bond_A": 2.015, "bader_charge_e": -2.16}}}, "gap_eV": {"r²SCAN+rVV10": 2.04, "HSE06": 2.87}}}}, "lowest_free_path_found": {"search": "PET-MAD relaxed 10 paths, towards 1 reversed state. The one that was kept, by its r²SCAN+rVV10 top, began as the route by the layered hexagonal structure, taken by single columns. It has 17 high summits in PET-MAD, of which r²SCAN+rVV10 refined 2.", "barrier_meV_per_formula_unit": {"r²SCAN+rVV10": 70.2, "r²SCAN": 67.9, "PBEsol": 66.4, "LDA": 68.1, "HSE06": 66.7}, "r²SCAN+rVV10": {"barrier_eV_per_cell": 3.37, "barrier_over_the_lowest_uniform_one": 0.58, "columns_at_the_top": {"under a fifth of the way": 7, "on their way": 1, "over four fifths of the way": 16}}, "top": {"r²SCAN+rVV10": {"a_A": 3.291, "c_A": 5.037, "c_over_a": 1.53, "mean_u": 0.5325, "least_and_most_buckling_of_a_column_A": [-0.64, 0.62], "volume_per_cation_site_A3": 23.62, "by_element": {"Al": {"coordination": 3.9, "bond_A": 1.9, "bader_charge_e": 2.49}, "Sc": {"coordination": 4.0, "bond_A": 2.079, "bader_charge_e": 1.89}, "Ga": {"coordination": 3.9, "bond_A": 1.959, "bader_charge_e": 1.64}, "N": {"coordination": 3.8, "bond_A": 1.952, "bader_charge_e": -2.15}}}, "gap_eV": {"r²SCAN+rVV10": 3.28, "HSE06": 4.1}}}, "changes": {"from": "AlN with Sc on 33.3% of the cation sites, stress-free", "the barrier to uniform reversal by the layered hexagonal structure, in meV per formula unit": {"r²SCAN+rVV10": 38.8, "r²SCAN": 40.4, "PBEsol": 37.1, "LDA": 37.5, "HSE06": 41.2, "methods_agree_on_the_sign": "yes"}, "the barrier on the lowest free path found, in meV per formula unit": {"r²SCAN+rVV10": 10.2, "r²SCAN": 9.8, "HSE06": 9.8, "methods_agree_on_the_sign": "yes"}, "the polarisation that reverses by the layered hexagonal structure, in μC/cm²": {"r²SCAN+rVV10": 2.3, "r²SCAN": 2.1, "PBEsol": 3.5, "LDA": 4.0, "methods_agree_on_the_sign": "yes"}}, "r²SCAN+rVV10_structure_at_the_top_by_the_layered_hexagonal_structure": {"cell_A": [[10.283, 0.0, 0.0], [0.0, 11.874, 0.0], [0.0, 0.0, 8.741]], "fractional_positions": {"Al": "0.9987 0.0103 0.9658; 0.1613 0.2478 0.9715; 0.9967 0.1618 0.2181; 0.9961 0.0070 0.4709; 0.9944 0.1681 0.7197; 0.1588 0.9254 0.2206; 0.9913 0.4998 0.4691; 0.9950 0.6695 0.7168; 0.1589 0.9227 0.7155; 0.3305 0.1651 0.2180; 0.5013 0.4117 0.2234; 0.5051 0.2476 0.4651; 0.3349 0.4965 0.9685; 0.5040 0.7453 0.9654; 0.5044 0.9170 0.2193; 0.5073 0.7519 0.4736; 0.5073 0.9154 0.7187; 0.8337 0.2464 0.9672; 0.6711 0.1625 0.2271; 0.8334 0.2461 0.4712; 0.6712 0.1629 0.7126; 0.8398 0.9238 0.2218; 0.6693 0.4967 0.4718; 0.8375 0.9227 0.7144", "Sc": "0.1653 0.4107 0.2224; 0.9983 0.4963 0.9636; 0.1630 0.7570 0.9685; 0.1572 0.7547 0.4694; 0.3325 0.9960 0.9708; 0.5048 0.2488 0.9798; 0.3362 0.9987 0.4683; 0.3293 0.1697 0.7196; 0.5090 0.4136 0.7222; 0.3386 0.6680 0.2203; 0.3344 0.4937 0.4744; 0.3361 0.6703 0.7210; 0.6713 0.0001 0.9716; 0.8276 0.4094 0.2243; 0.8319 0.7569 0.9676; 0.6682 0.6660 0.2268", "Ga": "0.1585 0.2465 0.4662; 0.1591 0.4137 0.7158; 0.9982 0.6722 0.2150; 0.6707 0.9986 0.4673; 0.8349 0.4125 0.7143; 0.6655 0.4995 0.9693; 0.8332 0.7542 0.4676; 0.6753 0.6704 0.7148", "N": "0.9986 0.0043 0.2293; 0.1616 0.2337 0.2209; 0.9939 0.1661 0.4798; 0.1505 0.4122 0.4753; 0.9983 0.0062 0.7243; 0.1501 0.2511 0.7336; 0.9963 0.1706 0.9748; 0.1757 0.4104 0.9778; 0.9955 0.5101 0.2314; 0.1602 0.7618 0.2250; 0.9880 0.6599 0.4860; 0.1527 0.9285 0.4756; 0.9970 0.5032 0.7175; 0.1550 0.7600 0.7238; 0.9978 0.6663 0.9634; 0.1518 0.9292 0.9782; 0.3357 0.9987 0.2258; 0.5017 0.2450 0.2328; 0.3347 0.1769 0.4704; 0.5121 0.4076 0.4762; 0.3339 0.9891 0.7244; 0.5134 0.2401 0.7247; 0.3234 0.1707 0.9818; 0.4994 0.4229 0.9832; 0.3428 0.4913 0.2276; 0.5037 0.7613 0.2317; 0.3427 0.6724 0.4773; 0.5121 0.9110 0.4796; 0.3266 0.4931 0.7300; 0.5131 0.7555 0.7251; 0.3428 0.6612 0.9746; 0.5032 0.9025 0.9762; 0.6683 0.9988 0.2288; 0.8350 0.2351 0.2330; 0.6682 0.1664 0.4729; 0.8327 0.4109 0.4772; 0.6709 0.0007 0.7235; 0.8311 0.2447 0.7222; 0.6793 0.1700 0.9837; 0.8235 0.4062 0.9750; 0.6555 0.4924 0.2401; 0.8413 0.7632 0.2277; 0.6668 0.6647 0.4776; 0.8389 0.9219 0.4766; 0.6793 0.5061 0.7176; 0.8372 0.7599 0.7216; 0.6601 0.6619 0.9771; 0.8477 0.9278 0.9772"}}, "run_times": ["one route's r²SCAN+rVV10 relaxations and elastic bands in our DFT code, with starts and steps from PET-MAD (96 atoms): 747 s on 8 vCPUs (AMD EPYC).", "a search for paths with PET-MAD, and its r²SCAN+rVV10 saddles in our DFT code, 2 runs (96 atoms): 3,003 to 4,555 s each on 16 vCPUs (AMD EPYC).", "r²SCAN+rVV10 single points in our DFT code, with a search for lower electronic states and Bader charges (96 atoms): 454 s on 16 vCPUs (AMD EPYC).", "the phases, bands and saddle relaxed again in r²SCAN, in our DFT code, with steps from PET-MAD (96 atoms): 663 s on 8 vCPUs (AMD EPYC).", "r²SCAN single points in our DFT code, with a search for lower electronic states (96 atoms): 249 s on 16 vCPUs (AMD EPYC).", "the phases, bands and saddle relaxed again in PBEsol, in our DFT code, with steps from PET-MAD (96 atoms): 407 s on 8 vCPUs (AMD EPYC).", "PBEsol single points in our DFT code, with a search for lower electronic states (96 atoms): 56 s on 16 vCPUs (AMD EPYC).", "the phases, bands and saddle relaxed again in LDA, in our DFT code, with steps from PET-MAD (96 atoms): 453 s on 8 vCPUs (AMD EPYC).", "LDA single points in our DFT code, with a search for lower electronic states (96 atoms): 64 s on 16 vCPUs (AMD EPYC).", "HSE06 single points in our DFT code, with a search for lower electronic states (96 atoms): 49 s on one H200.", "r²SCAN+rVV10 single points in our DFT code, with a search for lower electronic states and Berry phases (96 atoms): 311 s on 16 vCPUs (AMD EPYC).", "r²SCAN single points in our DFT code, with a search for lower electronic states and Berry phases (96 atoms): 273 s on 16 vCPUs (AMD EPYC).", "PBEsol single points in our DFT code, with a search for lower electronic states and Berry phases (96 atoms): 94 s on 16 vCPUs (AMD EPYC).", "LDA single points in our DFT code, with a search for lower electronic states and Berry phases (96 atoms): 71 s on 16 vCPUs (AMD EPYC)."]}